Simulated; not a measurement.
{"formula": "Fe5O8", "space_group": "C2/m", "property": "surface energy and band edges", "of": {"face": "(0 0 1)", "terminations": ["O, with O at 0.14 Å and 2 Fe at 0.86 Å beneath it as cut", "2 O, with Fe at 0.38 Å beneath it as cut"]}, "method": {"name": "r²SCAN on a slab", "program": "dft"}, "notes": ["The cut breaks 14.4 Fe–O (1.77 to 2.03 Å) bonds per nm², for the two new faces together.", "The slab's two sides differ, so its energy and stress are their means, and any pair of numbers is in the order of the terminations.", "The slab is bare and stoichiometric. A learned potential (PET-OMat) chose its cut and starting positions, from which r²SCAN relaxed it, with its middle held.", "The remaining notes are on the crystal's structure and ground state.", "r²SCAN can choose the wrong magnetic order, or give one to a crystal that really has none."], "caution": "Some of these results are doubtful; see the notes after them.", "structure": {"cell": {"a": 9.653, "b": 5.767, "c": 5.013, "beta": 97.57}, "sites": [["Fe", "2a", 0, 0, 0], ["Fe", "4h", 0, 0.2594, 0.5], ["Fe", "4i", 0.2922, 0, 0.9286], ["O", "4i", 0.0956, 0, 0.326], ["O", "4i", 0.3923, 0, 0.6452], ["O", "8j", 0.1289, 0.2316, 0.8521]], "relaxed_in": "r²SCAN", "starting_structure": "a guess, made by putting other elements into another crystal's structure, and relaxing or resizing it with learned potentials", "slab": {"atoms": 65, "thickness_A": 24.8, "surface_cell": {"a": 5.62, "b": 5.62, "gamma": 118.3}}}, "values": {"mean_surface_energy_J_per_m2": null, "ionisation_energy_eV": null, "electron_affinity_eV": null}, "ground_state": {"method": "r²SCAN", "program": "dft", "energy_above_hull_meV_per_atom": 57, "magnetic_order": "ferrimagnetic"}, "notes_on_the_results": {"notes": ["The slab, or the cell that it's set against, may not have kept the crystal's state of spins and orbitals, since the slab has under a quarter of that cell's gap. So its figures are unreliable, and none is given as a value.", "In r²SCAN+U (U = 2.5 eV on Fe) the crystal has a gap of 0.41 eV. Here it's relaxed and cut without the U, which our slabs keep only for closed shells, or for magnets with a clear gap. The slab's d or f electrons may still have settled in other orbitals than the crystal's, which isn't checked directly.", "The remaining notes are on the crystal's structure and ground state.", "The crystal's relaxation moved far from the starting structure.", "Another structure of this formula, one from the Materials Project in space group P4_332, lies 22 meV per atom below the crystal.", "Without a U, the gap in r²SCAN of a compound with moments on an open d shell can be several times too narrow."], "on_the_method": {"known_error": "None applies, since it gives no value."}}, "run_times": {"this_property": ["The learned potential PET-OMat, first guess at the structure, which DFT may not use (13 atoms): 11 s on 4 vCPUs (AMD EPYC).", "The learned potential PET-OMat, screening and relaxations of candidate slabs, 4 runs: from 93 s (at most 96 atoms, 1 face) to 4.8 min (at most 96 atoms, 13 faces) on 16 vCPUs (AMD EPYC), summing to 11 min.", "r²SCAN relaxation in a fixed cell, 7 runs (spin-polarised, cell with vacuum): from 60 s (39 atoms, 16 k-points, 7 steps) to 4.3 min (65 atoms, 49 k-points, 7 steps) on 16 vCPUs (AMD EPYC), summing to 13 min.", "r²SCAN single point, 15 runs (spin-polarised): from 9 s (13 atoms, 175 k-points) to 5.5 min (65 atoms, 100 k-points, cell with vacuum) on 16 vCPUs (AMD EPYC), summing to 21 min.", "r²SCAN single point with band energies, 2 runs (spin-polarised, cell with vacuum): 1.8 min (65 atoms, 30 k-points, bands at 28 k-points) and 2.9 min (78 atoms, 20 k-points, bands at 29 k-points) on 16 vCPUs (AMD EPYC).", "r²SCAN single point with band energies, 2 runs (13 atoms, bands at 1 k-point, spin-polarised): 12 s (50 k-points) and 18 s (135 k-points) on 4 vCPUs (AMD EPYC).", "HSE06 single point with band energies, 2 runs (13 atoms, 50 k-points, bands at 6 k-points, spin-polarised): 34 to 39 s each on 16 vCPUs (AMD EPYC).", "PBEsol+U single point, 2 runs (13 atoms, 3×3×3 k-mesh, spin-polarised): 7 s each on 4 vCPUs (AMD EPYC).", "PBEsol+U search for the lowest filling of the orbitals (13 atoms, 3×3×3 k-mesh, spin-polarised, light settings): 7 s on 4 vCPUs (AMD EPYC).", "HSE06 single point, 3 runs (spin-polarised, cell with vacuum): from 2.9 min (39 atoms, 12 k-points) to 13 min (39 atoms, 16 k-points) on 16 vCPUs (AMD EPYC), summing to 21 min.", "Together these used 19 vCPU-hours.", "These runs were for 3 cuts of its faces together."]}}